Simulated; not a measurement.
{"formula": "K4Ta2S11", "space_group": "P-1", "property": "band gap", "method": {"name": "HSE06, without phonons or spin–orbit coupling, but for the values that name the coupling", "program": "dft", "known_error": "In our tests on 150 semiconductors to which it gave 1 to 4 eV, HSE06 missed the measured gap by 0.3 eV on average, and was up to about 1 eV too narrow in ionic ones."}, "notes": ["HSE06's band edges were sought on its k-mesh, at points where the ground state's bands lie at or near their edges, and where its own levels pointed to a narrower gap. So a place that symmetry doesn't fix is usually taken from those bands, and is only rough.", "The change that spin–orbit coupling makes to the gap is from HSE06 made self-consistent with it.", "Coordinates of k are in the reciprocal axes of the conventional cell."], "values": {"band_gap_eV": 2.61, "gap_type": "indirect, but nearly direct", "valence_top_at": "near k = (0.11, −0.22, 0.22)", "conduction_bottom_at": "near k = (−0.34, 0.23, 0.08)", "least_direct_gap_eV": 2.63, "least_direct_gap_at": "near k = (−0.29, 0.24, 0.04)", "band_gap_with_spin_orbit_eV": 2.6, "least_direct_gap_with_spin_orbit_eV": 2.62}, "structure": {"cell": {"a": 7.424, "b": 11.392, "c": 11.392, "alpha": 68.21, "beta": 86.92, "gamma": 82.06}, "sites": [["K", "2i", 0.0344, 0.2987, 0.1782], ["K", "2i", 0.2384, 0.8628, 0.5081], ["K", "2i", 0.2535, 0.828, 0.0678], ["K", "2i", 0.2952, 0.4611, 0.3887], ["Ta", "2i", 0.1585, 0.3618, 0.806], ["Ta", "2i", 0.251, 0.1342, 0.6646], ["S", "2i", 0.0129, 0.3157, 0.6369], ["S", "2i", -0.0071, 0.9995, 0.253], ["S", "2i", 0.1023, 0.5759, 0.1108], ["S", "2i", 0.173, 0.1269, 0.9138], ["S", "2i", 0.2207, 0.5626, 0.6363], ["S", "2i", 0.2684, 0.8978, 0.7665], ["S", "2i", 0.2803, 0.1569, 0.4594], ["S", "2i", 0.3294, 0.2161, 0.9932], ["S", "2i", 0.3485, 0.5219, 0.8094], ["S", "2i", 0.456, 0.2901, 0.6718], ["S", "2i", 0.4408, 0.9028, 0.2571]], "relaxed_in": "r²SCAN+rVV10", "starting_structure": "a calculated one from the Materials Project"}, "ground_state": {"method": "r²SCAN+rVV10", "program": "dft", "energy_above_hull_meV_per_atom": 0, "band_gap_eV": 1.92, "band_gap_with_spin_orbit_eV": 1.9, "magnetic_order": "none"}, "notes_on_the_results": {"notes": ["At their nearest, the two edges' k-points lie 0.27 Å⁻¹ apart."]}, "run_times": {"this_property": ["HSE06 single point with band energies, 2 runs (34 atoms, 8 k-points): 45 s (bands at 3 k-points) and 63 s (bands at 7 k-points) on 32 vCPUs (AMD EPYC).", "HSE06+SOC single point with band energies (34 atoms, 8 k-points, bands at 3 k-points): 17 min on 8 vCPUs (AMD EPYC).", "Together these used 3.3 vCPU-hours."]}}